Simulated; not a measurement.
{"formula": "BaZr3O4F6", "space_group": "Fm-3m", "property": "lattice thermal conductivity", "of": {"temperature_K": 600}, "method": {"name": "the phonons' Boltzmann equation with three-phonon, four-phonon and isotope scattering, and wave-like tunnelling between branches, on forces from r²SCAN", "program": "The DFT code, phono3py 4.13 and FourPhonon 1.3, with our own scripts for the force constants", "known_error": "In our test of r²SCAN near 300 K on 7 crystals with such strongly damped phonons, it was typically a factor of 1.4 from the measured value, and mostly too low."}, "notes": ["The crystal is taken as perfectly ordered, and any mixing of its elements on one kind of site, as in a solid solution, would usually lower the conductivity, and greatly if their masses differ widely.", "The conductivity is a mean over directions, for the perfect lattice as it is at 0 K, whether or not that survives to this temperature.", "The force constants were fitted to the forces in 28 randomly displaced supercells, with Born charges found by perturbation theory with r²SCAN.", "The strongest bonds set the cubic forces' share, which says little of a loosely held atom.", "The carriers' medians are weighted by the heat that each mode carries, and that of the free path needn't be the product of the other two. These medians follow whichever modes still carry the heat, so more scattering can raise them.", "Branches are counted from the lowest at each wavevector.", "The phonons' mesh has 125 wavevectors, and a listed mode's share of the heat is that of all its equivalent wavevectors together. The modes nearest Γ also stand for the longer waves that the mesh misses, so their shares, and those of the lowest frequencies, depend on the mesh.", "Tunnelling between branches is in the conductivity, and is left out of the shares of the heat and of the medians.", "Wavevectors q are in the reciprocal axes of the conventional cell.", "The remaining notes are on the crystal's structure and ground state.", "The gap in r²SCAN is typically 20 to 30% too narrow, by our tests."], "caution": "Some of these results are doubtful; see the notes after them.", "values": {"conductivity_W_per_m_K": 2.2, "isotopically_pure_conductivity_W_per_m_K": 2.2, "conductivity_in_100_nm_grains_W_per_m_K": 1.9, "frequency_below_which_heat_is_carried_in_100_nm_grains_cm-1": {"50%": 68, "90%": 254}, "percent_of_heat_by_the_lowest_three_branches_in_100_nm_grains": 64, "lattice_thermal_diffusivity_mm2_per_s": 0.67, "isochoric_heat_capacity_MJ_per_m3_K": 3.26, "heat_carriers": {"median_free_path_nm": 11, "median_speed_km_per_s": 3.0, "median_lifetime_ps": 4.1, "percent_of_heat_capacity_that_carries_half_the_heat": 0.54}, "frequency_below_which_heat_is_carried_cm-1": {"50%": 67, "90%": 228}, "percent_of_heat_by_frequency_cm-1": {"0 to 50": 24, "50 to 100": 47, "100 to 150": 10, "150 to 200": 6, "200 to 250": 4, "250 to 300": 2, "300 to 350": 1, "350 to 400": 2, "over 400": 3}, "percent_of_heat_by_branch": {"1": 21, "2": 23, "3": 25, "4": 0, "5": 1, "6": 3, "7 to 84": 27}, "modes_that_carry_the_most_heat": [{"branch": 3, "at": "q = (1/5, 1/5, 1/5)", "equivalent_wavevectors": 8, "frequency_cm-1": 68, "speed_km_per_s": 5.7, "lifetime_ps": 5.4, "percent_of_heat": 15.6}, {"branch": 3, "at": "q = (2/5, 0, 0)", "equivalent_wavevectors": 6, "frequency_cm-1": 74, "speed_km_per_s": 5.2, "lifetime_ps": 5.1, "percent_of_heat": 8.9}, {"branch": 1, "at": "q = (1/5, 1/5, 1/5)", "equivalent_wavevectors": 8, "frequency_cm-1": 34, "speed_km_per_s": 3.0, "lifetime_ps": 9.5, "percent_of_heat": 7.9}, {"branch": 2, "at": "q = (1/5, 1/5, 1/5)", "equivalent_wavevectors": 8, "frequency_cm-1": 34, "speed_km_per_s": 3.0, "lifetime_ps": 9.5, "percent_of_heat": 7.9}, {"branch": 2, "at": "q = (3/5, 1/5, 1/5)", "equivalent_wavevectors": 24, "frequency_cm-1": 65, "speed_km_per_s": 2.6, "lifetime_ps": 4.1, "percent_of_heat": 5.4}, {"branch": 1, "at": "q = (2/5, 0, 0)", "equivalent_wavevectors": 6, "frequency_cm-1": 43, "speed_km_per_s": 3.3, "lifetime_ps": 6.2, "percent_of_heat": 4.2}, {"branch": 2, "at": "q = (2/5, 0, 0)", "equivalent_wavevectors": 6, "frequency_cm-1": 43, "speed_km_per_s": 3.3, "lifetime_ps": 6.2, "percent_of_heat": 4.2}, {"branch": 2, "at": "q = (2/5, 2/5, 0)", "equivalent_wavevectors": 12, "frequency_cm-1": 60, "speed_km_per_s": 3.0, "lifetime_ps": 3.9, "percent_of_heat": 3.7}], "heat_capacity_weighted_anharmonic_linewidth_percent_of_frequency": 4.3, "cubic_forces_at_classical_thermal_displacements_percent_of_harmonic": 18, "four_phonon_percent_of_heat_carrying_phonons_scattering": 10, "tunnelling_percent_of_conductivity": 27}, "structure": {"cell": {"a": 11.033}, "sites": [["Ba", "8c", 0.25, 0.25, 0.25], ["Zr", "24e", 0.2791, 0, 0], ["O", "32f", 0.3864, 0.3864, 0.3864], ["F", "48h", 0, 0.1645, 0.1645]], "relaxed_in": "r²SCAN", "starting_structure": "a guess, made by putting other elements into another crystal's structure, and relaxing or resizing it with learned potentials"}, "ground_state": {"method": "r²SCAN", "program": "dft", "energy_above_hull_meV_per_atom": 0, "magnetic_order": "none"}, "notes_on_the_results": {"notes": ["The conductivity would be 8% higher without four-phonon scattering, and unchanged in the relaxation-time approximation.", "Our own correction for the longest sound waves, which phono3py's mesh samples poorly, gives 16% of the conductivity.", "The grains' walls are taken to scatter every phonon. The conductivity in grains includes 0.59 W/(m K) of tunnelling, which was calculated again with the walls' scattering added to the modes' widths.", "Tunnelling isn't calculated again for the mean values without four-phonon scattering and with one isotope of each element, but is held at 0.59 W/(m K).", "By the fitted force constants, the lowest optical mode at Γ is 87 cm⁻¹, with 89% of its kinetic energy on Ba; and the lowest mode of the waves that double the cell, at L, is 65 cm⁻¹, moving the atoms mostly across the wavevector, with 50% of its kinetic energy on Ba, 31% on Zr and 11% on F. A mode can be low because its atoms are heavy, so these shares needn't show which atom is held most loosely.", "At 600 K its phonons are strongly damped. Heat then also shifts their frequencies, which is left out, and can change the value by a third or more.", "A separate calculation of its harmonic spectrum, by frozen waves, found no imaginary mode at its own wavevectors."]}, "run_times": {"this_property": ["Drawing of randomly displaced supercells: 2 s on 4 vCPUs (AMD EPYC).", "r²SCAN single point, 32 runs: from 8 s (112 atoms, 2 k-points) to 36 s (140 atoms, 2×2×2 k-mesh) on 16 vCPUs, summing to 8.1 min.", "r²SCAN DFPT permittivity and Born charges with their ground state (28 atoms, 3×3×3 k-mesh, further k-points of its own for the field's response): 13 s on 16 vCPUs (AMD EPYC).", "phono3py and FourPhonon, phonon Boltzmann transport with three-phonon scattering and randomly sampled four-phonon processes, after a fit of force constants to given forces (28 atoms, 125 three-phonon q-points): 3.0 min on 16 vCPUs (AMD EPYC).", "Together these used 3.0 vCPU-hours."]}}